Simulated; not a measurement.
{"formula": "Pt2Al3", "space_group": "P-3m1", "property": "relaxed structure and ground state", "method": {"name": "PBE+D3", "program": "dft", "in_general": "The crystal is relaxed with density functional theory in a plane-wave PAW code, using PBE+D3, with spin. That is PBE, a GGA functional, with the D3(BJ) correction for dispersion forces. DFT starts from a learned potential's guess (PET-MAD or PET-OMat) where that lies near the starting structure, and from the starting structure too where the guess goes far. A few collinear magnetic orders are tried wherever a moment survives, and the relaxation keeps the starting symmetry unless such an order lowers it. All this is at 0 K, for perfectly ordered crystals, without zero-point energy, spin–orbit coupling or a Hubbard U."}, "structure": {"cell": {"a": 4.193, "c": 5.186}, "sites": [["Pt", "2d", "1/3", "2/3", 0.1668], ["Al", "1a", 0, 0, 0], ["Al", "2d", "1/3", "2/3", 0.6459]], "relaxed_in": "PBE+D3", "starting_structure": "a calculated one from the Materials Project", "before_relaxation": {"space_group": "P-3m1", "cell": {"a": 4.207, "c": 5.189}, "sites": [["Pt", "2d", "1/3", "2/3", 0.1661], ["Al", "1a", 0, 0, 0], ["Al", "2d", "1/3", "2/3", 0.6468]]}}, "values": {"volume_Å3_per_atom": 15.79, "density_g_per_cm3": 9.91, "formation_energy_eV_per_atom": -0.956, "band_gap_eV": 0.0, "magnetic_order": "none"}, "notes_on_the_results": {"notes": ["Relaxed Pt₂Al₃: space group P-3m1, 5 atoms in the primitive cell, 15.79 Å³ per atom, 9.91 g/cm³", "Neighbours: Pt has 8 Al at 2.48 to 2.70 Å and 3 Pt at 2.98 Å. Al1 has 6 Pt at 2.57 Å and 6 Al at 3.04 Å. Al2 has 5 Pt (1 at 2.48, 3 at 2.61 and 1 at 2.70 Å) and 6 Al (3 at 2.85 and 3 at 3.04 Å).", "Formation energy: −0.956 eV per atom, from fcc Pt (space group Fm-3m) and fcc Al (space group Fm-3m).", "Magnetism: no moments. No lower state came from starting with parallel spins.", "Band gap (PBE+D3): none, so it is a metal. The density of states at the Fermi level, averaged over about 0.1 eV, is 0.17 per eV per atom."]}, "run_times": {"this_calculation": ["PBE+D3 single point, 5 runs (5 atoms): from 3 s (144 k-points, spin-polarised) to 5 s (1,152 k-points) on 4 vCPUs (AMD EPYC), summing to 20 s.", "PBE+D3 relaxation, 2 runs (5 atoms): 5 s (525 k-points, 6 steps) and 7 s (1,152 k-points, 4 steps) on 4 vCPUs (AMD EPYC).", "PBE+D3 single point with band energies (5 atoms, 800 k-points, bands at 330 k-points): 7 s on 4 vCPUs (AMD EPYC).", "s-dftd3, D3 dispersion energies at several volumes (5 atoms): 1 s on 4 vCPUs (AMD EPYC).", "Together these used 2.7 vCPU-minutes."]}}